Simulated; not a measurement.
{"formula": "ErNiSn", "space_group": "Pnma", "property": "orbital make-up of the electronic states", "method": {"name": "r²SCAN, with Löwdin's projections of the states", "program": "our DFT code", "known_error": "In our tests on 61 crystals, our DFT code and VASP agreed within 0.05 eV on a centre and 1 point on a share nine times in ten, but another choice of orbitals often changes a share by 10 to 60% of itself, and typically moves a centre by 0.1 eV, or by 0.3 for an early metal's d and 0.7 for a metal's p."}, "notes": ["Our DFT code projects the states on free atoms' orbitals, made orthogonal by Löwdin's method, and our own script averages over energy, so counts and shares are approximate.", "A shell's centre is the mean energy of the middle 80% of its filled states, over all its element's atoms, and its marks are the means around their 10% and 90% points. Its count includes its share of the bonds, so a formally empty shell has one too.", "Energies are from the Fermi level, and states are counted down to −12 eV, or −17 for Er 5d, Sn 5s and Sn 5p. A shell may have gaps between its marks, so its centre is a mean and needn't be a level. Weight in a distant band can pull a mark far out, and the centre too.", "Densities of states are of both spins, and are converged to about 5%, except beside narrow peaks and in dips. Those at the Fermi level are averaged over about 0.1 eV, so beside a steep edge they take in its tail.", "The rest of the states lies in shells that aren't named, such as most elements' outer s, or in no orbital, as between the atoms. Most metals' empty p shells aren't projected on, so their neighbours' counts and shares take in part of that weight.", "The d shell of Er is wide enough to take in part of the neighbours' states, so its weight in the filled states and at the Fermi level can be too high.", "These states are calculated without spin–orbit coupling, which would split Sn 5p.", "The remaining notes are on the crystal's structure and ground state.", "Er is calculated as trivalent, with its 4f electrons held in the core, so their moment and levels are left out. Its PAW file is pslibrary's, regenerated with an added f projector that was set by agreement with VASP.", "The ground state's values with spin–orbit coupling are our DFT code's without it, plus the changes that VASP finds in r²SCAN, since our DFT code can't add it with our PAW files that hold 4f electrons in the core."], "caution": "The crystal's structure or ground state is in some doubt; see the notes after the results.", "values": {"filled_shells": {"Er 5d": {"electrons_per_atom": 2.2, "centre_eV": -2.46, "lower_mark_eV": -6.8, "upper_mark_eV": -0.4}, "Ni 3d": {"electrons_per_atom": 8.9, "centre_eV": -1.75, "lower_mark_eV": -2.8, "upper_mark_eV": -0.9}, "Sn 5s": {"electrons_per_atom": 1.3, "centre_eV": -7.96, "lower_mark_eV": -9.3, "upper_mark_eV": -4.7}, "Sn 5p": {"electrons_per_atom": 3.1, "centre_eV": -2.81, "lower_mark_eV": -4.9, "upper_mark_eV": -0.6}}, "states_at_the_fermi_level_per_eV_per_atom": 0.5, "mean_states_per_eV_per_atom_in_ranges_from_the_fermi_level": {"−1.5 to 0 eV": 0.97, "−0.3 to 0 eV": 0.57, "0 to 0.3 eV": 0.4, "0 to 1.5 eV": 0.49}, "shares_at_the_fermi_level_percent": {"Er 5d": 35, "Ni 3d": 32, "Sn 5p": 24, "Sn 5s": 1, "the rest": 7}, "states_at_the_fermi_level_per_eV_per_atom_of_its_element": {"Er 5d": 0.53, "Ni 3d": 0.48, "Sn 5s": 0.02, "Sn 5p": 0.36}}, "structure": {"cell": {"a": 7.029, "b": 4.426, "c": 7.588}, "sites": [["Er", "4c", -0.0134, 0.25, 0.2032], ["Ni", "4c", 0.2011, 0.25, 0.5842], ["Sn", "4c", 0.3092, 0.25, 0.9129]], "relaxed_in": "r²SCAN", "starting_structure": "a measured one from the Crystallography Open Database"}, "ground_state": {"method": "r²SCAN", "program": "our DFT code", "energy_above_hull_meV_per_atom": 0, "magnetic_order_without_4f_moments": "none"}, "notes_on_the_results": {"notes": ["Within 1.5 eV of the Fermi level the density of states, per eV and atom and averaged over about 0.1 eV, is highest (3.02) at the lower end of that range. Within 1.5 eV of the Fermi level it is lowest (0.31) at +0.40 eV.", "The remaining notes are on the crystal's structure and ground state.", "Learned potentials relaxed some other structures of this formula and put them higher, and DFT didn't calculate them, so one may still be lower."]}, "run_times": {"this_property": ["Our DFT code, r²SCAN single point with density of states (12 atoms, 200 k-points, 1,350-point k-mesh for the density of states): 37 s on 16 vCPUs (AMD EPYC)."]}}